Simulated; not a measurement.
{"formula": "Bi4Po3Se3", "space_group": "Cm", "property": "orbital make-up of the electronic states", "method": {"name": "r²SCAN+rVV10, with Löwdin's projections of the states", "program": "our DFT code", "known_error": "In our tests on 61 crystals, our DFT code and VASP agreed within 0.05 eV on a centre and 1 point on a share nine times in ten, but another choice of orbitals often changes a share by 10 to 60% of itself, and typically moves a centre by 0.1 eV, or by 0.3 for an early metal's d and 0.7 for a metal's p."}, "notes": ["Our DFT code projects the states on free atoms' orbitals, made orthogonal by Löwdin's method, and our own script averages over energy, so counts and shares are approximate.", "A shell's centre is the mean energy of the middle 80% of its filled states, over all its element's atoms, and its marks are the means around their 10% and 90% points. Its count includes its share of the bonds, so a formally empty shell has one too.", "Energies are from the valence-band top, and states are counted down to −17 eV. A shell may have gaps between its marks, so its centre is a mean and needn't be a level. Weight in a distant band can pull a mark far out, and the centre too.", "The shares of the highest filled and the lowest empty state are means over any states that are degenerate with them. Those within 0.3 eV can differ, since a flatter band nearby can outweigh that state.", "The rest of the states lies in shells that aren't named, such as most elements' outer s, or in no orbital, as between the atoms.", "These states are calculated without spin–orbit coupling, which would split Bi 6p, Po 6p and Se 4p, and could mix or swap the make-up of the band edges.", "The remaining notes are on the crystal's structure and ground state.", "Nearly all the compounds of Po from which the hull is built are copies of like elements' compounds, so a missing competing phase is likelier than usual.", "Without spin–orbit coupling, the gap in r²SCAN+rVV10 of a compound of Pb, Bi or Po can be far wider than the real one, as it is in PbTe and Bi₂Te₃.", "With spin–orbit coupling a gap in r²SCAN+rVV10 is usually too narrow, so it needn't be nearer the real one than the gap without."], "values": {"filled_shells": {"Bi 6s": {"electrons_per_atom": 2.0, "centre_eV": -10.73, "lower_mark_eV": -13.6, "upper_mark_eV": -4.9}, "Bi 6p": {"electrons_per_atom": 2.5, "centre_eV": null, "lower_mark_eV": null, "upper_mark_eV": -1.5}, "Po 6p": {"electrons_per_atom": 4.2, "centre_eV": -2.28, "lower_mark_eV": -5.0, "upper_mark_eV": -0.8}, "Se 4p": {"electrons_per_atom": 4.6, "centre_eV": -2.65, "lower_mark_eV": -5.2, "upper_mark_eV": -0.9}}, "shares_within_0.3_eV_of_the_valence_band_top_percent": {"Po 6p": 46, "Se 4p": 23, "Bi 6p": 16, "Bi 6s": 10, "the rest": 5}, "shares_within_0.3_eV_of_the_conduction_band_bottom_percent": {"Bi 6p": 55, "Po 6p": 20, "Se 4p": 7, "Bi 6s": 3, "the rest": 15}, "shares_of_the_highest_filled_state_percent": {"Po 6p": 45, "Se 4p": 20, "Bi 6p": 17, "Bi 6s": 11, "the rest": 7}, "shares_of_the_lowest_empty_state_percent": {"Bi 6p": 59, "Po 6p": 17, "Bi 6s": 4, "Se 4p": 3, "the rest": 17}}, "structure": {"cell": {"a": 20.601, "b": 4.313, "c": 7.461, "beta": 97.02}, "sites": [["Bi", "2a", 0, 0, 0], ["Bi", "2a", 0.1791, 0, 0.3868], ["Bi", "2a", 0.4963, 0, 0.4993], ["Bi", "2a", 0.6779, 0, 0.8993], ["Po", "2a", 0.4077, 0, 0.8077], ["Po", "2a", 0.7691, 0, 0.59], ["Po", "2a", 0.9066, 0, 0.2978], ["Se", "2a", 0.0907, 0, 0.6976], ["Se", "2a", 0.2523, 0, 0.0859], ["Se", "2a", 0.5884, 0, 0.1975]], "relaxed_in": "r²SCAN+rVV10", "starting_structure": "a guess, made by putting other elements into another crystal's structure, with its cell estimated from like compounds, by learned potentials and a fit to DFT's volumes"}, "ground_state": {"method": "r²SCAN+rVV10", "program": "our DFT code", "energy_above_hull_meV_per_atom": 3, "magnetic_order": "none"}, "notes_on_the_results": {"notes": ["Part of Bi 6p lies far down, among the s bands, which pull its lower mark down to −9.5 eV, and can pull its centre too, which comes out at −3.53 eV, so neither is given as a value."]}, "run_times": {"this_property": ["Our DFT code, r²SCAN+rVV10 single point with density of states (10 atoms, 196 k-points, 1,352-point k-mesh for the density of states): 5.0 min on 16 vCPUs (Intel Xeon)."]}}